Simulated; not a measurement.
{"formula": "Y3InO6", "space_group": "Cmc2_1", "property": "piezoelectric response", "method": {"name": "r²SCAN, from the Berry phases and stresses of strained cells, the Born charges and the vibrations at Γ, at 0 K", "program": "dft", "known_error": "In our tests of r²SCAN on three crystals like wurtzite, d₃₃ was 2 to 20% from the measured one, and a soft crystal's coefficients, or those whose electrons' and atoms' parts largely cancel, can be much further off."}, "notes": ["The coefficients are the independent ones of one domain, in Voigt's notation, with x along a and y in the plane of a and b. e is for a held strain, and d for a free crystal. Both change sign in the inverted crystal.", "The remaining notes are on the crystal's structure and ground state.", "The gap in r²SCAN is typically 20 to 30% too narrow, by our tests."], "values": {"largest_longitudinal_e_C_per_m2": 1.01, "largest_longitudinal_d_pC_per_N": 7.6, "largest_shear_d_pC_per_N": 12.1, "size_of_hydrostatic_d_pC_per_N": 4.4, "largest_longitudinal_g_mV_m_per_N": 51.3, "largest_thickness_coupling_k2_percent": 3.4, "largest_shear_thickness_coupling_k2_percent": 5.0, "largest_clamped_film_e31f_C_per_m2": 1.2, "largest_harvesting_figure_GPa": 9.0, "e_C_per_m2": {"e15": 0.24, "e24": 0.57, "e31": -0.23, "e32": 1.27, "e33": 0.37}, "d_pC_per_N": {"d15": 4.7, "d24": 12.1, "d31": -3.6, "d32": 7.4, "d33": 0.7}, "elastic_constants_GPa": {"C11": 248, "C12": 83.7, "C13": 86.1, "C22": 207, "C23": 62.5, "C33": 326, "C44": 47.6, "C55": 51.4, "C66": 38.2}}, "structure": {"cell": {"a": 8.9, "b": 11.124, "c": 5.56}, "sites": [["Y", "4a", 0, 0.1009, 0], ["Y", "8b", 0.1969, 0.3927, 0.0539], ["In", "4a", 0, 0.3209, 0.5692], ["O", "4a", 0, 0.2806, 0.2146], ["O", "4a", 0, 0.4756, 0.7862], ["O", "8b", 0.1608, 0.0187, 0.2756], ["O", "8b", 0.1637, 0.2349, 0.7743]], "relaxed_in": "r²SCAN", "starting_structure": "a calculated one from the Alexandria database"}, "ground_state": {"method": "r²SCAN", "program": "dft", "energy_above_hull_meV_per_atom": 57, "magnetic_order": "none"}, "notes_on_the_results": {"notes": ["The longitudinal e is largest in size along (x, y, z) = (0.00, 0.78, 0.63), at +1.01 C/m². Of that, −0.05 comes from the electrons with the atoms held, and +1.06 from the atoms' shifts.", "A plate's most nearly longitudinal thickness vibration has a coupling k² of up to 3.4%, with the plate's normal along (x, y, z) = (0.00, 0.83, 0.56). Along it, the static permittivity with the cell held is 15.8, and the stiffness against stretching is 197 GPa. A shear thickness vibration's k² is up to 5.0%, with the normal along b. Its motion is along (x, y, z) = (0.00, 0.00, 1.00), with an e of 0.57 C/m² in size and a stiffness at zero field of 47.6 GPa. The static permittivity along that normal is 14.9.", "In a film that its substrate holds in the plane, the transverse coefficient e₃₁,f, which is the charge on its faces for a stretch in the plane, is up to 1.20 C/m² in size, with the film's normal along c. With that normal, e₃₁,f is +1.20 C/m² for a stretch along (x, y, z) = (0.00, 1.00, 0.00), against −0.32 for one across that. Of the +1.20, −0.11 comes from the electrons with the atoms held, and +1.31 from the atoms' shifts, to which the vibration at 49 cm⁻¹ (70% In, 17% O and 12% Y, by kinetic energy) gives +1.01. The harvesting figure e₃₁,f²/ε is up to 9.0 GPa, with the normal along c, where the film's relative permittivity is 17.9.", "In size, the largest longitudinal d is 7.6 pC/N, along (x, y, z) = (0.00, 0.81, 0.59). The largest voltage coefficient g of a plate with electrodes on its faces, which is d over the free crystal's permittivity, both along its normal, is 51.3 mV m/N, along (x, y, z) = (0.00, 0.83, 0.56). The largest shear coefficient of any cut is 12.1 pC/N in size, with the field along b, and the shear in a plane that contains the field. The hydrostatic coefficient, which is the polarisation that an equal pressure on all sides gives, is 4.4 pC/N in size. For a field along the polar axis, in whichever sense gives the larger result, the least of the three principal strain coefficients is −3.6 pC/N.", "The remaining notes are on the crystal's structure and ground state.", "Another structure of this formula, one built by analogy in space group R-3, lies 49 meV per atom below the crystal."]}, "run_times": {"this_property": ["r²SCAN DFPT Γ-point phonons, permittivity and Born charges with their ground state (20 atoms, 36 k-points, further k-points of its own for the field's response): 59 s on 16 vCPUs (AMD EPYC).", "r²SCAN single point with Berry-phase polarisation, 7 runs (20 atoms, 80 k-points): 22 to 32 s each on 4 vCPUs, summing to 3.2 min.", "Together these used 29 vCPU-minutes."]}}